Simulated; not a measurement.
{"series": "Ions by the loss of Br from CFₙBrI, in the gas", "what_changes": "the number of F ligands, n", "about": "These values are gathered from the members' own records, and the series may have further members that aren't given here. A pair of members is compared in the methods that have both. The methods disagree on it if two put it in opposite orders, each by more than any stated margin, and it's otherwise too close to tell if one is within that margin. Signs are counted likewise. A percentage is null where the mean size is within the margin. Agreement between methods doesn't show that they're right.", "quantities": [{"quantity": "the threshold at 0 K of dissociative attachment, with the electron on what is lost, in eV", "methods_and_checks": ["A threshold is the least energy that an electron has to bring for the parts at rest, with no barrier or resonance calculated, and a negative one means that the step gives out energy. Single points in PySCF, in a triple-zeta basis with diffuse functions (quadruple zeta for CCSD(T)), on ωB97X-D3(BJ) structures, with a shared spin–orbit shift and, unless the value is vertical, zero-point energy. A member may never have been made. Each ion has the lowest form that any start reached. Other isomers weren't searched for, and may lie lower. Thresholds of attachment aren't checked against measurements."], "members": [{"member": "e⁻ + CBrI → CI + Br⁻", "ωB97M-V": -0.55, "PBE0-D3(BJ)": -0.48, "r²SCAN-D4": -0.53, "B2GP-PLYP-D3(BJ)": -0.55, "CCSD(T)": -0.6}, {"member": "e⁻ + CFBrI → CFI + Br⁻", "ωB97M-V": -1.26, "PBE0-D3(BJ)": -0.97, "r²SCAN-D4": -1.04, "B2GP-PLYP-D3(BJ)": -1.12, "CCSD(T)": -1.3}, {"member": "e⁻ + CF2BrI → CF2I + Br⁻", "ωB97M-V": -0.57, "PBE0-D3(BJ)": -0.65, "r²SCAN-D4": -0.75, "B2GP-PLYP-D3(BJ)": -0.63, "CCSD(T)": -0.59}], "agreement": {"margin": 0.05, "all methods": {"on_each_member's_sign": {"agree": 3, "disagree": 0}, "on_each_pair's_order": {"agree": 2, "disagree": 0, "too_close_to_tell": 1}}, "PBE0-D3(BJ) against ωB97M-V": {"on_each_member's_sign": {"agree": 3, "disagree": 0}, "on_each_pair's_order": {"agree": 2, "disagree": 0, "too_close_to_tell": 1}, "mean_difference": 0.0933, "mean_absolute_difference_as_percent_of_the_mean_size": 18.5, "mean_absolute_difference_in_changes_between_members_as_percent_of_their_mean_size": 52.1}, "r²SCAN-D4 against ωB97M-V": {"on_each_member's_sign": {"agree": 3, "disagree": 0}, "on_each_pair's_order": {"agree": 2, "disagree": 0, "too_close_to_tell": 1}, "mean_difference": 0.02, "mean_absolute_difference_as_percent_of_the_mean_size": 17.6, "mean_absolute_difference_in_changes_between_members_as_percent_of_their_mean_size": 56.3}, "B2GP-PLYP-D3(BJ) against ωB97M-V": {"on_each_member's_sign": {"agree": 3, "disagree": 0}, "on_each_pair's_order": {"agree": 2, "disagree": 0, "too_close_to_tell": 1}, "mean_difference": 0.0267, "mean_absolute_difference_as_percent_of_the_mean_size": 8.4, "mean_absolute_difference_in_changes_between_members_as_percent_of_their_mean_size": 28.2}, "CCSD(T) against ωB97M-V": {"on_each_member's_sign": {"agree": 3, "disagree": 0}, "on_each_pair's_order": {"agree": 2, "disagree": 0, "too_close_to_tell": 1}, "mean_difference": -0.0367, "mean_absolute_difference_as_percent_of_the_mean_size": 4.6, "mean_absolute_difference_in_changes_between_members_as_percent_of_their_mean_size": 4.2}}}, {"quantity": "the threshold at 0 K of dissociative ionisation, in eV", "methods_and_checks": ["A threshold is the least energy that an electron has to bring for the parts at rest, with no barrier or resonance calculated, and a negative one means that the step gives out energy. Single points in PySCF, in a triple-zeta basis with diffuse functions (quadruple zeta for CCSD(T)), on ωB97X-D3(BJ) structures, with a shared spin–orbit shift and, unless the value is vertical, zero-point energy. A member may never have been made. Each ion has the lowest form that any start reached. Other isomers weren't searched for, and may lie lower. The check that follows covers only the members that are marked as within it. On 16 measured thresholds of dissociative ionisation (of halomethanes, three hydrides and three carbonyls), ωB97M-V is off by a mean of 0.25 eV (2.1%), which passes the limit of 3% that was set beforehand, as do its trends."], "members": [{"member": "e⁻ + CBrI → CI⁺ + Br + 2 e⁻", "note": "It's within the check.", "ωB97M-V": 11.23, "PBE0-D3(BJ)": 11.51, "r²SCAN-D4": 11.52, "B2GP-PLYP-D3(BJ)": 11.15, "CCSD(T)": 11.05}, {"member": "e⁻ + CFBrI → CFI⁺ + Br + 2 e⁻", "ωB97M-V": 11.29, "PBE0-D3(BJ)": 11.45, "r²SCAN-D4": 11.4, "B2GP-PLYP-D3(BJ)": 11.29, "CCSD(T)": 11.28}, {"member": "e⁻ + CF2BrI → CF2I⁺ + Br + 2 e⁻", "note": "It's within the check.", "ωB97M-V": 10.68, "PBE0-D3(BJ)": 10.76, "r²SCAN-D4": 10.75, "B2GP-PLYP-D3(BJ)": 10.69, "CCSD(T)": 10.74}], "agreement": {"margin": 0.05, "all methods": {"on_each_member's_sign": {"agree": 3, "disagree": 0}, "on_each_pair's_order": {"agree": 2, "disagree": 1}}, "PBE0-D3(BJ) against ωB97M-V": {"on_each_member's_sign": {"agree": 3, "disagree": 0}, "on_each_pair's_order": {"agree": 2, "disagree": 1}, "mean_difference": 0.173, "mean_absolute_difference_as_percent_of_the_mean_size": 1.6, "mean_absolute_difference_in_changes_between_members_as_percent_of_their_mean_size": 32.8}, "r²SCAN-D4 against ωB97M-V": {"on_each_member's_sign": {"agree": 3, "disagree": 0}, "on_each_pair's_order": {"agree": 2, "disagree": 1}, "mean_difference": 0.157, "mean_absolute_difference_as_percent_of_the_mean_size": 1.4, "mean_absolute_difference_in_changes_between_members_as_percent_of_their_mean_size": 36.1}, "B2GP-PLYP-D3(BJ) against ωB97M-V": {"on_each_member's_sign": {"agree": 3, "disagree": 0}, "on_each_pair's_order": {"agree": 3, "disagree": 0}, "mean_difference": -0.0233, "mean_absolute_difference_as_percent_of_the_mean_size": 0.3, "mean_absolute_difference_in_changes_between_members_as_percent_of_their_mean_size": 14.8}, "CCSD(T) against ωB97M-V": {"on_each_member's_sign": {"agree": 3, "disagree": 0}, "on_each_pair's_order": {"agree": 3, "disagree": 0}, "mean_difference": -0.0433, "mean_absolute_difference_as_percent_of_the_mean_size": 0.8, "mean_absolute_difference_in_changes_between_members_as_percent_of_their_mean_size": 39.3}}}, {"quantity": "the threshold at 0 K of dissociative attachment, with the electron on what remains, in eV", "methods_and_checks": ["A threshold is the least energy that an electron has to bring for the parts at rest, with no barrier or resonance calculated, and a negative one means that the step gives out energy. Single points in PySCF, in a triple-zeta basis with diffuse functions (quadruple zeta for CCSD(T)), on ωB97X-D3(BJ) structures, with a shared spin–orbit shift and, unless the value is vertical, zero-point energy. A member may never have been made. Each ion has the lowest form that any start reached. Other isomers weren't searched for, and may lie lower. Thresholds of attachment aren't checked against measurements."], "members": [{"member": "e⁻ + CBrI → CI⁻ + Br", "ωB97M-V": 0.92, "PBE0-D3(BJ)": 0.98, "r²SCAN-D4": 0.93, "B2GP-PLYP-D3(BJ)": 0.96, "CCSD(T)": 0.97}, {"member": "e⁻ + CFBrI → CFI⁻ + Br", "ωB97M-V": 0.38, "PBE0-D3(BJ)": 0.6, "r²SCAN-D4": 0.53, "B2GP-PLYP-D3(BJ)": 0.48, "CCSD(T)": 0.42}, {"member": "e⁻ + CF2BrI → CF2I⁻ + Br", "ωB97M-V": 0.11, "PBE0-D3(BJ)": 0.36, "r²SCAN-D4": 0.28, "B2GP-PLYP-D3(BJ)": 0.23, "CCSD(T)": 0.17}], "agreement": {"margin": 0.05, "all methods": {"on_each_member's_sign": {"agree": 3, "disagree": 0}, "on_each_pair's_order": {"agree": 3, "disagree": 0}}, "PBE0-D3(BJ) against ωB97M-V": {"on_each_member's_sign": {"agree": 3, "disagree": 0}, "on_each_pair's_order": {"agree": 3, "disagree": 0}, "mean_difference": 0.177, "mean_absolute_difference_as_percent_of_the_mean_size": 37.6, "mean_absolute_difference_in_changes_between_members_as_percent_of_their_mean_size": 23.5}, "r²SCAN-D4 against ωB97M-V": {"on_each_member's_sign": {"agree": 3, "disagree": 0}, "on_each_pair's_order": {"agree": 3, "disagree": 0}, "mean_difference": 0.11, "mean_absolute_difference_as_percent_of_the_mean_size": 23.4, "mean_absolute_difference_in_changes_between_members_as_percent_of_their_mean_size": 19.8}, "B2GP-PLYP-D3(BJ) against ωB97M-V": {"on_each_member's_sign": {"agree": 3, "disagree": 0}, "on_each_pair's_order": {"agree": 3, "disagree": 0}, "mean_difference": 0.0867, "mean_absolute_difference_as_percent_of_the_mean_size": 18.4, "mean_absolute_difference_in_changes_between_members_as_percent_of_their_mean_size": 9.9}, "CCSD(T) against ωB97M-V": {"on_each_member's_sign": {"agree": 3, "disagree": 0}, "on_each_pair's_order": {"agree": 3, "disagree": 0}, "mean_difference": 0.05, "mean_absolute_difference_as_percent_of_the_mean_size": 10.6, "mean_absolute_difference_in_changes_between_members_as_percent_of_their_mean_size": 2.5}}}]}